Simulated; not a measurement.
{"formula": "Ca2.5Sr2.5Si3", "space_group": "I4/mcm", "property": "random alloy", "of": {"alloy": "(Ca1-xSrx)5Si3", "x": 0.5}, "method": {"name": "r²SCAN on a special quasirandom cell of 64 atoms, at 0 K and without the entropy of mixing", "program": "The DFT code, and icet 4.0 for the arrangement", "known_error": "We have no test on such alloys, and in our tests on eight alloys of two metals, the mixing energy missed the measured or fitted one by 17 meV per atom on average, and by 48 in Cu–Au."}, "notes": ["Neither end member was found to have moments, and the cell was calculated without spin.", "Ca is spread evenly over 2 kinds of site, though real atoms may prefer one.", "The formation energy is relative to fcc Ca, fcc Sr (ferromagnetic in r²SCAN, unlike the real metal; the moments lower that metal by about 8 meV per Sr atom) and diamond Si."], "structure": {"cell": {"a": 7.88, "c": 15.272}, "sites": [[{"Ca": 0.5, "Sr": 0.5}, "4c", 0, 0, 0], [{"Ca": 0.5, "Sr": 0.5}, "16l", 0.1809, 0.6809, 0.1393], ["Si", "4a", 0, 0, 0.25], ["Si", "8h", 0.3904, 0.8904, 0]], "relaxed_in": "r²SCAN", "starting_structure": "one between the relaxed Ca5Si3 and Sr5Si3, both begun in the structure of Ca5Si3, which is a measured one from the Crystallography Open Database"}, "values": {"mixing_energy_meV_per_atom": 15.8, "interaction_parameter_eV_per_shared_site": 0.101, "formation_energy_eV_per_atom": -0.507, "density_g_per_cm3": 2.83, "volume_Å3_per_atom": 29.64, "volume_above_vegards_law_percent": 0.2}, "ground_state": {"method": "r²SCAN", "program": "dft", "energy_above_hull_meV_per_atom": 48}, "notes_on_the_results": {"notes": ["Among measured and predicted phases the hull is of SrCaSi (Pnma), CaSi (Cmcm) and SrSi (Cmcm), and lies 32 meV per atom below the end members in this structure, from which the mixing energy is taken.", "The mixing energy takes the end members on the cell's own k-points, and would be 15.9 meV per atom with them on their usual meshes. In our tests on small cells of metals, the k-points left errors of up to 4 meV per atom in the mixing energy.", "The structure is the supercell's average, in Ca5Si3's symmetry, and the atoms lie up to 0.16 Å from its sites. A learned potential took the relaxation's first steps, and DFT finished it."]}, "run_times": {"this_property": ["r²SCAN single point, 4 runs (16 atoms): from 8 s (75 k-points, light settings) to 19 s (3×3×3 k-mesh, spin-polarised) on 4 vCPUs (AMD EPYC), summing to 51 s.", "r²SCAN relaxation (16 atoms, 5×5×5 k-mesh, 5 steps): 9 s on 16 vCPUs (AMD EPYC).", "r²SCAN single point with band energies, 3 runs (16 atoms, 5×5×5 k-mesh): from 6 s (bands at 18 k-points) to 16 s (bands at 199 k-points) on 16 vCPUs (AMD EPYC), summing to 31 s.", "The learned potential PET-MAD, first guess at the structure, which DFT may not use (16 atoms): 15 s on 4 vCPUs (AMD EPYC).", "r²SCAN single point, 3 runs (16 atoms): from 13 s (75 k-points, light settings) to 22 s (75 k-points, spin-polarised, light settings) on 4 vCPUs (AMD EPYC), summing to 55 s.", "r²SCAN single point, 4 runs: from 8 s (16 atoms, 200 k-points) to 2.9 min (64 atoms, 60 k-points) on 16 vCPUs (AMD EPYC), summing to 4.5 min.", "r²SCAN relaxation, 2 runs: 9 s (16 atoms, 75 k-points, 4 steps) and 3.4 min (64 atoms, 24 k-points, 5 steps) on 16 vCPUs (AMD EPYC).", "r²SCAN single point with band energies, 4 runs (16 atoms, 5×5×5 k-mesh): from 7 s (bands at 11 k-points) to 16 s (bands at 154 k-points) on 16 vCPUs (AMD EPYC), summing to 45 s.", "The learned potential PET-MAD, relaxations of the shaken end members, with the choice of their supercell, 2 runs: 37 s (64 atoms) and 41 s (112 atoms) on 4 vCPUs (AMD EPYC).", "HSE06 single point with band energies, 2 runs (16 atoms, 32 k-points, bands at 4 k-points): 27 to 32 s each on 16 vCPUs (AMD EPYC).", "icet and the learned potential PET-MAD, search for a special quasirandom structure, and its relaxation to start DFT from (64 atoms): 36 s on 4 vCPUs (AMD EPYC).", "Together these used 3.0 vCPU-hours.", "Its runs, timed or not, include those on its pure end members."]}}